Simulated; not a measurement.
{"fragment": "AlH", "formula": "AlH", "face": "θ-CuAl₂(001)", "about": "Part of a network of reactions for the thermal atomic layer deposition of CuAl2 on itself. The slab was cut from the crystal at rev-vdW-DF2's lattice (a = 6.044, c = 4.870 Å), and is 7.1 Å thick, with its lowest 55% of atoms held and Al outermost. In rev-vdW-DF2 it had the lowest surface energy of 29 endings of 9 low-index faces that aren't polar, each in its smallest cell, at chemical potentials midway between those of the film's equilibria with its two neighbouring solids. In rev-vdW-DF2's tests of this slab with Cl, CO and an adatom, a finer k-mesh than the energies' moved an energy of adsorption by up to 0.07 eV (5.8%), a wider cell (where the site was the same) by 0.02 eV (1.8%), and more held layers by 0.10 eV (8.0%), where the percentages are of those energies' mean size. The film is taken to be this form of the crystal, though it may grow in another, or be amorphous.", "method": "Plane-wave PAW DFT. rev-vdW-DF2 made the structures and vibrations, from starts that learned potentials proposed, and r²SCAN+rVV10, optB88-vdW and RPBE are single points on those structures. optB88-vdW is close kin to rev-vdW-DF2, so their agreement shows little, and RPBE has no dispersion, so it binds large fragments too weakly. A star marks what is adsorbed. Each fragment is alone in its cell on a clean face, where a film that grows is crowded and rough. Energies are electronic, with no zero-point energy unless they say so. The slab is Al64Cu24, with its lowest 48 atoms held, in a cell of 1.46 nm² by 25 Å, with a dipole correction. Its k-mesh is 3×3 for structures and 3×3 for energies, which are extrapolated from a Gaussian smearing of 0.2 eV. Each energy had a search for lower electronic states. rev-vdW-DF2's also tested for a magnet, and the other methods have spin only where it found one. Free molecules and solids were relaxed in rev-vdW-DF2 too, in cells and meshes of their own, and each method has one cutoff for them and the slab. Atoms count as bonded within 1.22 times the sum of their covalent radii plus 0.1 Å, and hollows of different stacking aren't told apart. Wavenumbers are with the slab held still, so by the reduced mass the stretch of a bond to one of its atoms is too low, by up to about half where that atom is much the lighter.", "search": "The learned potential PET-MAD relaxed 32 starts, which were made by docking it at random sites. It then tried 16 changes to the lowest. Another learned potential relaxed 48 more starts. DFT relaxed 5 of the proposed structures.", "known_errors": ["Against 9 binding energies of H, O and small molecules on Ru, Rh and Ir, derived from measurements, the mean absolute error was 0.33 eV (29% of the mean size) in rev-vdW-DF2, 0.49 (43%) in r²SCAN+rVV10, 0.33 (29%) in optB88-vdW and 0.29 (25%) in RPBE. In rev-vdW-DF2, all of them were too strong. RPBE's error is mostly that of NH₃ and two alkanes, which it binds too weakly or not at all. In rev-vdW-DF2, 7 differences between them of over 0.2 eV (0.61 on average) were 25% off, and 100% had the right sign. So rev-vdW-DF2 missed our pass mark (0.2 eV and 25%, with differences under 50% off and 85% right in sign). Trends between faces are barely tested. No measured case had a halogen, a precursor or a large ligand, or was on Mo or a compound.", "In all 26 whole reactions that were checked against tabulated enthalpies (of metal halides, carbonyls and RuO₄), all four methods put the way from the gaseous precursor to the film too far uphill, by a mean 1.6 to 1.9 eV a molecule (47% to 57% of the mean size). Their spread doesn't show this error, and how it's shared among the steps is unknown.", "A random 75 early fragments were searched again, about three times as hard and from another seed. In rev-vdW-DF2 that found a state over 0.1 eV lower (3% of a mean formation energy) in 6 of them, by at most 0.8 eV. The larger ones among them had had about 50 to 65 starts on PET-MAD, where later ones have 112."], "formation_energy_eV": {"reaction": "Al(solid) + 0.5 H2(g) → AlH*", "rev-vdW-DF2": -0.06, "r²SCAN+rVV10": 0.01, "optB88-vdW": -0.14, "RPBE": 0.04, "range": "0.18 eV, of values near zero (0.15 eV without RPBE)", "signs": "differ, but only by RPBE's"}, "in_rev-vdW-DF2": {"bonded": "Al to 4 Al and 1 Cu; H to 1 Al", "bonds_to_the_slab_Å": {"Al1–Cu(s)": [2.62], "Al1–Al(s)": [2.69, 2.71, 2.76, 2.78], "H2–Al(s)": [1.75]}, "own_bonds_Å": {"Al1–H2": 1.78}, "bader_charge_e": -0.29, "bader_charges_e": {"Al1": 0.54, "H2": -0.84}, "work_function_eV": {"clean": 4.06, "with_it": 4.18}, "d_band_centre_of_the_bonded_atoms_when_clean_eV": -3.8, "largest_move_of_a_slab_atom_Å": 0.29, "wavenumbers_cm-1": "171 184 197 499 1081 1168", "poses_and_their_eV_above_it_on_the_structures_mesh": [["Al to 4 Al and 1 Cu; H to 1 Al", 0.0], ["Al to 4 Al and 1 Cu", 0.25], ["Al to 4 Al", 0.26], ["Al to 3 Al; H to 1 Al", 0.4], ["Al to 3 Al and 2 Cu", 0.56]], "structure_Å": "Al1 0.00 0.00 1.61; H2 -1.44 1.04 1.76; Cu(s) -0.06 -0.01 -1.01; Al(s) 1.03 2.04 0.17; Al(s) 2.09 -0.97 0.07; Al(s) -2.13 0.97 0.15; Al(s) -1.11 -2.03 0.23"}, "run_times": ["a search for a fragment's poses with the learned potential PET-MAD (90 atoms): 91 s on 16 vCPUs (AMD EPYC).", "relaxations with a learned potential, and not DFT (90 atoms): 4 s on one shared H100.", "rev-vdW-DF2 relaxation of a slab, 6 runs (88 to 90 atoms): 45 to 182 s each on 16 vCPUs (AMD EPYC).", "rev-vdW-DF2 single point on a slab, with a search for lower electronic states, 3 runs (88 to 90 atoms): 29 to 320 s each on 16 vCPUs (AMD EPYC).", "r²SCAN+rVV10 single point on a slab, with a search for lower electronic states, 2 runs (88 to 90 atoms): 112 to 151 s each on 16 vCPUs (AMD EPYC).", "optB88-vdW single point on a slab, with a search for lower electronic states, 2 runs (88 to 90 atoms): 32 to 66 s each on 16 vCPUs (AMD EPYC).", "RPBE single point on a slab, with a search for lower electronic states, 2 runs (88 to 90 atoms): 34 to 52 s each on 16 vCPUs (AMD EPYC).", "rev-vdW-DF2 force constants of an adsorbate by finite differences in the DFT code (90 atoms): 324 s on 16 vCPUs (AMD EPYC)."]}